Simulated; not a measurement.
{"film": "amorphous Ta₂O₅", "guest": "Sr", "charge": "+2", "method": "Plane-wave PAW DFT in our DFT code, at Γ, in fixed periodic cells with one added atom of the guest. Many starts were proposed by a learned potential, and r²SCAN found every structure here, with a cutoff of 330 eV, coarse grids and a held total spin. Energies are single points at those structures, with a free spin and the program's search for lower electronic states, in r²SCAN, r²SCAN+rVV10 and PBEsol at 570 eV, and in HSE06 and DD-PBE0 at 510 eV. (The cutoffs are smooth, and the program's warnings quote their upper ends, 10% higher.) Another method may prefer another site, spin or path than r²SCAN's. DD-PBE0 is PBE0 with 1/ε∞ of exact exchange, here 0.23. A full shell with a wide gap was tested for a magnetic state only in r²SCAN. There is no spin–orbit coupling, and no thermal or zero-point term. A cell's highest filled and lowest empty Kohn–Sham levels are given where they lie at the guest, shifted for its images, which can put them outside the gap.", "cells": "The film is modelled by 6 periodic cells, with no surface, which were chosen from 8 for a low energy and a wide gap. First the learned potential PET-MAD-S 1.6 quenched them from the melt at a median rate of about 70 K/ps, with springs to keep hot anions from pairing. r²SCAN, in an earlier build of our DFT code, then aged each by keeping whichever of over 100 local disturbances lowered it, and r²SCAN+rVV10 relaxed it to zero stress. This record uses 3 of them.", "check_against_measurements": "This film and charge haven't been checked. In the method's main check, which it missed, singly charged ions' barriers in SiO₂ and As₂Se₃ were about a quarter too low. Six looser comparisons were from 56% too low to 31% too high, and four disputed or doubtful measurements were missed by factors of 2 to 9.", "known_errors": "Cells' barriers scatter by a median 21% of their mean. A missed chain leaves a barrier too high, and a missed site too low. Searched twice as hard from another seed, 11 barriers under 2.8 eV moved by a mean of 7% (37% at worst). Higher ones are usually too high: 11 moved by a mean of 12% (39% at worst), mostly downwards. The RPA, at r²SCAN's structures, differed from 113 full shells' barriers by a mean of 4%, and VASP's r²SCAN from 14 barriers by 1%. In cells four times as large, 9 barriers at charge +1 moved by a mean of 1.4%, and 3 other saddles weren't found again. Real films have rarer and deeper traps, and other defects, than a few small cells do.", "film_alone": {"atoms_in_a_cell": {"O": 75, "Ta": 30}, "density_g_per_cm3": 7.82, "r²SCAN_permittivity_at_Γ_as_a_median_of_three_cells": {"static": 22.33, "optical": 4.35}, "gap_at_Γ_eV": {"r²SCAN": 3.74, "r²SCAN+rVV10": 3.73, "PBEsol": 3.27, "HSE06": 4.81, "DD-PBE0": 5.39}}, "definitions": "A cell's barrier is the highest top on the lowest chain of hops found that takes the guest from its lowest site to a site at least 10 Å away, and counts from the lowest site. The search, in r²SCAN, pulled the guest from the low sites in many directions, ran elastic bands between some of them, converged the saddles that mattered, and relaxed to both sides of each. The other methods were run only at the first site and r²SCAN's one or two highest tops, so they can miss their own highest. It's that atom's own barrier, with no field and no other defect. The charge is the whole cell's, and the barrier has no correction for its images. The film's strain energy is that of its atoms as they stand, with the guest taken away, over the untouched film. Its lasting change compares the last site with the first, each emptied and relaxed. Two of the film's atoms count as bonded up to 0.33 Å over their covalent radii's sum, unless both are Si, Ge, B or P and they share two or more N, O or C neighbours. A bond is listed as broken or made only if their distance also changes by over 0.5 Å, and a metal's contacts with metals, Si or Ge aren't listed.", "this_charge's_mean_energy_over_the_stablest_at_mid-gap_eV": {"r²SCAN": 0.0, "HSE06": 0.0}, "mean_barrier_eV": {"r²SCAN": 3.04, "r²SCAN+rVV10": 3.02, "PBEsol": 2.63, "HSE06": 3.03, "DD-PBE0": 3.03}, "methods_spread_percent_of_r²SCAN's": 13, "methods_agree_on_the_cells'_order": true, "rates": {"about": "log₁₀ of the rate a second of such a move, from each method's mean barrier, with an assumed prefactor of 10¹³ a second, no field, and the film and the charge unchanged. An error of 0.2 eV is 1.5 powers of ten at 400 °C.", "100 °C": {"r²SCAN": -28.1, "r²SCAN+rVV10": -27.8, "PBEsol": -22.5, "HSE06": -27.9, "DD-PBE0": -27.9, "r²SCAN's_slowest_and_fastest_cells": [-38.5, -15.8]}, "400 °C": {"r²SCAN": -9.8, "r²SCAN+rVV10": -9.6, "PBEsol": -6.7, "HSE06": -9.7, "DD-PBE0": -9.7, "r²SCAN's_slowest_and_fastest_cells": [-15.5, -3.0]}}, "by_cell": {"cell 1": {"search": "11 paths that a learned potential proposed, 252 pulls and 25 bands met 53 sites and 33 converged saddles, in 8,644 force calls, of which the last 4,761 gained little or nothing.", "barrier_eV": {"r²SCAN": 3.16, "r²SCAN+rVV10": 3.18, "PBEsol": 2.92, "HSE06": 3.15, "DD-PBE0": 3.16}, "r²SCAN": {"lowest_site": {"film's_bonds_changed": "none", "neighbours_Å": "O 2.45, O 2.55, O 2.60, O 2.62, O 2.65, O 2.69, O 2.71", "guest's_Bader_charge_e": 1.69, "cell's_moment_μB": 0, "film's_strain_energy_eV": 1.17, "atoms_within_3.6_Å_of_the_guest_xyz": "O 0.69 2.20 0.84; O 2.32 -0.94 0.48; O 1.03 -1.91 -1.42; O 1.79 0.69 -1.78; O -1.52 -2.14 -0.38; O -2.47 0.21 -1.05; O -0.98 2.24 -1.17; O -0.14 0.78 3.22; O -1.85 2.23 1.74; Ta 2.79 -1.12 -1.68; O -0.38 0.58 -3.44; Ta -1.11 3.33 0.46; Ta -3.36 -1.21 -0.21"}, "highest_top": {"distance_from_the_lowest_site_Å": 2.6, "film's_bonds_changed_since_then": {"broken": {"Ta–O": 2}, "made": {"Ta–O": 2}}, "neighbours_Å": "O 2.32, O 2.36, O 2.42, O 2.58, O 2.77, O 2.79, O 2.84, O 3.09", "guest's_Bader_charge_e": 1.62, "cell's_moment_μB": 0, "film's_strain_energy_eV": 2.65, "atoms_within_3.6_Å_of_the_guest_xyz": "O -0.70 0.18 2.20; O 1.17 -1.28 -1.60; O -2.39 0.33 -0.04; O -0.29 1.27 -2.24; O -1.43 -1.09 -2.10; O -1.06 2.57 0.28; O 2.32 -0.13 1.63; Ta 0.33 -0.33 -2.97; Ta 0.95 0.52 2.87; O 0.95 2.19 1.96; O 1.07 -2.88 1.25; Ta -2.62 1.31 1.60; Ta -0.74 3.06 -1.50"}, "hops": [{"top_eV": 3.16, "neighbours_at_the_top_Å": "O 2.32, O 2.36, O 2.42, O 2.58, O 2.77, O 2.79, O 2.84, O 3.09", "next_site_eV": 0.54, "neighbours_there_Å": "O 2.42, O 2.42, O 2.51, O 2.61, O 2.72, O 2.73, O 2.88", "guest_moves_Å": 4.8, "film's_largest_move_Å": 0.3}, {"top_eV": 2.48, "top_is": "the highest point of a pull or a band, as no saddle converged", "neighbours_at_the_top_Å": "O 2.34, O 2.40, O 2.46, O 2.58, O 2.60, O 2.61, O 2.72", "next_site_eV": 1.79, "neighbours_there_Å": "O 2.27, O 2.33, O 2.47, O 2.51, O 2.78, O 2.82, O 2.90", "guest_moves_Å": 2.9, "film's_largest_move_Å": 0.4}, {"top_eV": 2.54, "neighbours_at_the_top_Å": "O 2.32, O 2.38, O 2.44, O 2.61, O 2.68, O 2.95, O 3.19, O 3.19", "next_site_eV": 0.82, "neighbours_there_Å": "O 2.37, O 2.44, O 2.61, O 2.64, O 2.67, O 2.81, O 2.85, O 2.90, O 3.08, O 3.14", "guest_moves_Å": 3.7, "film's_largest_move_Å": 0.3}, {"top_eV": 2.91, "neighbours_at_the_top_Å": "O 2.26, O 2.28, O 2.36, O 2.56, O 2.58, O 2.99", "next_site_eV": 1.9, "neighbours_there_Å": "O 2.35, O 2.45, O 2.46, O 2.54, O 2.57, O 2.92, O 3.01, O 3.12, O 3.19", "guest_moves_Å": 3.1, "film's_largest_move_Å": 0.4}], "film's_bonds_changed_at_the_end": "none", "lasting_change_in_the_film_eV": 0.0}}, "cell 2": {"search": "4 paths that a learned potential proposed, 309 pulls and 21 bands met 66 sites and 35 converged saddles, in 10,661 force calls, of which the last 5,036 gained little or nothing.", "barrier_eV": {"r²SCAN": 3.81, "r²SCAN+rVV10": 3.79, "PBEsol": 3.21, "HSE06": 3.76, "DD-PBE0": 3.76}, "r²SCAN": {"lowest_site": {"film's_bonds_changed": "none", "neighbours_Å": "O 2.46, O 2.46, O 2.53, O 2.58, O 2.70, O 2.71, O 2.75, O 3.02", "guest's_Bader_charge_e": 1.69, "cell's_moment_μB": 0, "film's_strain_energy_eV": 1.05, "atoms_within_3.6_Å_of_the_guest_xyz": "O -2.07 0.96 -0.90; O -0.02 -2.33 0.80; O 0.07 2.45 -0.63; O 2.35 1.05 0.20; O -2.21 -0.91 1.24; O 0.94 -1.00 -2.33; O 0.89 0.39 2.58; O -1.55 1.66 1.99; O 2.92 -1.15 -0.70; Ta 1.87 2.92 -0.09; O 1.14 2.80 1.86; Ta -2.10 -2.79 0.82"}, "highest_top": {"distance_from_the_lowest_site_Å": 8.1, "film's_bonds_changed_since_then": {"made": {"Ta–O": 2}}, "neighbours_Å": "O 2.31, O 2.32, O 2.34, O 2.35, O 2.65, O 2.87, O 2.88", "guest's_Bader_charge_e": 1.61, "cell's_moment_μB": 0, "film's_strain_energy_eV": 3.0, "atoms_within_3.6_Å_of_the_guest_xyz": "O 0.51 -1.34 -1.81; O -1.04 1.80 1.03; O 0.70 1.95 -1.09; O 0.77 -1.99 0.98; O -0.64 -0.23 2.56; O -1.64 0.53 -2.30; O -2.35 -1.30 1.06; Ta -2.48 0.54 1.66; O -3.00 0.91 -0.19; Ta 1.67 -2.61 -0.76; Ta -0.22 3.21 0.15; Ta 1.04 -1.52 2.83; Ta -0.77 -0.98 -3.23; O 2.06 0.08 2.84; O 3.22 -1.41 -0.14"}, "hops": [{"top_eV": 3.55, "neighbours_at_the_top_Å": "O 2.33, O 2.33, O 2.44, O 2.61, O 2.74, O 2.76, O 2.92", "next_site_eV": 2.46, "neighbours_there_Å": "O 2.38, O 2.39, O 2.48, O 2.51, O 2.58, O 2.63, O 2.78, O 2.91, O 2.96", "guest_moves_Å": 4.2, "film's_largest_move_Å": 0.7, "lesser_sites_passed": 1}, {"top_eV": 3.61, "neighbours_at_the_top_Å": "O 2.29, O 2.29, O 2.41, O 2.44, O 2.48, O 2.74, O 2.94", "next_site_eV": 3.14, "neighbours_there_Å": "O 2.33, O 2.36, O 2.38, O 2.41, O 2.50, O 2.52, O 2.66, O 2.70, O 3.03", "guest_moves_Å": 3.8, "film's_largest_move_Å": 0.6, "lesser_sites_passed": 1}, {"top_eV": 3.81, "neighbours_at_the_top_Å": "O 2.31, O 2.32, O 2.34, O 2.35, O 2.65, O 2.87, O 2.88", "next_site_eV": 1.7, "neighbours_there_Å": "O 2.44, O 2.46, O 2.50, O 2.56, O 2.57, O 2.61, O 2.73, O 2.83, O 2.96", "guest_moves_Å": 3.0, "film's_largest_move_Å": 0.9, "lesser_sites_passed": 1}, {"top_eV": 2.84, "neighbours_at_the_top_Å": "O 2.35, O 2.45, O 2.48, O 2.60, O 2.62, O 2.63, O 2.76, O 2.82, O 2.97", "next_site_eV": 2.57, "neighbours_there_Å": "O 2.33, O 2.46, O 2.47, O 2.60, O 2.64, O 2.65, O 2.68, O 2.78, O 3.00", "guest_moves_Å": 0.2, "film's_largest_move_Å": 1.5, "lesser_sites_passed": 1}, {"top_eV": 3.03, "neighbours_at_the_top_Å": "O 2.33, O 2.39, O 2.44, O 2.45, O 2.50, O 2.75, O 3.06", "next_site_eV": 2.95, "neighbours_there_Å": "O 2.33, O 2.38, O 2.39, O 2.45, O 2.49, O 2.84, O 2.89", "guest_moves_Å": 1.5, "film's_largest_move_Å": 0.8, "lesser_sites_passed": 1}], "film's_bonds_changed_at_the_end": {"broken": {"Ta–O": 5}, "made": {"Ta–O": 2}}, "lasting_change_in_the_film_eV": 1.09}}, "cell 3": {"search": "162 pulls and 21 bands met 37 sites and 13 converged saddles, in 6,718 force calls, of which the last 3,670 gained little or nothing.", "barrier_eV": {"r²SCAN": 2.13, "r²SCAN+rVV10": 2.1, "PBEsol": 1.76, "HSE06": 2.18, "DD-PBE0": 2.16}, "r²SCAN": {"lowest_site": {"film's_bonds_changed": {"broken": {"Ta–O": 1}}, "neighbours_Å": "O 2.44, O 2.56, O 2.63, O 2.65, O 2.73, O 2.88, O 2.96, O 3.08, O 3.12", "guest's_Bader_charge_e": 1.69, "cell's_moment_μB": 0, "film's_strain_energy_eV": 1.58, "atoms_within_3.6_Å_of_the_guest_xyz": "O 0.40 1.03 2.17; O -0.61 -1.54 -1.95; O 2.07 -1.39 -0.84; O -0.76 -2.49 0.44; O 1.23 1.57 -1.86; O -1.41 1.73 -1.82; O -1.61 2.39 0.70; O 0.75 -1.89 2.32; O -2.97 -0.88 -0.42; O 2.77 -0.06 1.69; Ta -2.12 -2.47 -1.06; Ta -0.12 1.34 -3.21; Ta -0.61 2.62 2.22; Ta 1.14 -2.23 -2.44; Ta 1.42 -0.47 3.21"}, "highest_top": {"distance_from_the_lowest_site_Å": 2.3, "film's_bonds_changed_since_then": {"broken": {"Ta–O": 1}, "made": {"Ta–O": 4}}, "neighbours_Å": "O 2.37, O 2.40, O 2.50, O 2.62, O 2.73, O 2.81, O 2.95, O 3.18", "guest's_Bader_charge_e": 1.66, "cell's_moment_μB": 0, "film's_strain_energy_eV": 3.08, "atoms_within_3.6_Å_of_the_guest_xyz": "O -2.06 -0.96 0.67; O 1.77 1.32 -0.95; O -0.59 -0.07 2.43; O 2.27 -0.69 1.12; O -0.56 -1.93 -1.85; O -2.16 0.21 -1.78; O 0.33 -2.51 1.52; O 1.58 1.73 2.15; Ta 2.97 1.07 0.53; Ta -1.39 -2.10 2.01; Ta -0.97 -0.52 -3.10; O -0.05 3.17 -1.46"}, "hops": [{"top_eV": 2.13, "neighbours_at_the_top_Å": "O 2.37, O 2.40, O 2.50, O 2.62, O 2.73, O 2.81, O 2.95, O 3.18", "next_site_eV": 0.09, "neighbours_there_Å": "O 2.50, O 2.56, O 2.57, O 2.58, O 2.71, O 2.72, O 2.77, O 2.79, O 2.86, O 3.02", "guest_moves_Å": 5.4, "film's_largest_move_Å": 0.8, "lesser_sites_passed": 3}, {"top_eV": 1.92, "neighbours_at_the_top_Å": "O 2.29, O 2.35, O 2.48, O 2.62, O 2.69, O 2.73, O 2.85, O 3.10", "next_site_eV": 0.37, "neighbours_there_Å": "O 2.40, O 2.51, O 2.54, O 2.56, O 2.56, O 2.67, O 2.70, O 3.17", "guest_moves_Å": 5.6, "film's_largest_move_Å": 0.3, "lesser_sites_passed": 2}, {"top_eV": 1.99, "neighbours_at_the_top_Å": "O 2.35, O 2.37, O 2.44, O 2.58, O 2.60, O 2.84, O 3.07, O 3.09", "next_site_eV": 0.88, "neighbours_there_Å": "O 2.36, O 2.43, O 2.46, O 2.55, O 2.65, O 2.67, O 2.67, O 2.85, O 3.08", "guest_moves_Å": 3.8, "film's_largest_move_Å": 0.7}], "film's_bonds_changed_at_the_end": {"broken": {"Ta–O": 1}}, "lasting_change_in_the_film_eV": 0.0}}}, "doubts": ["Some of these results are doubtful; see the notes after them."], "notes_on_the_results": {"doubts": ["In cell 2 the guest leaves the film damaged, so a lower way probably exists, which may be a collective one."]}, "run_times": ["further relaxations at one charge, in r²SCAN at the searches' cutoff, in our DFT code, 3 runs (106 atoms): 914 to 1,725 s each on 8 vCPUs (AMD EPYC).", "a stretch of the search for hops, in r²SCAN at the searches' cutoff, in our DFT code, 8 runs (106 atoms): 139 to 7,863 s each on 16 vCPUs (AMD EPYC, AMD EPYC 9755, Intel Xeon).", "searches for saddles and their ends with a learned potential, and not DFT, 4 runs (106 atoms): 725 to 862 s each on one shared H100.", "saddles from proposed paths, in r²SCAN at the searches' cutoff, in our DFT code, 2 runs (106 atoms): 1,980 to 3,367 s each on 8 vCPUs (AMD EPYC, Intel Xeon).", "single points in r²SCAN, with the search for lower states, in our DFT code, 9 runs (105 to 106 atoms): 95 to 890 s each on 8 vCPUs (AMD EPYC, AMD EPYC 9755, Intel Xeon).", "single points in r²SCAN, then r²SCAN+rVV10, then PBEsol, with the search for lower states, in our DFT code, 8 runs (106 atoms): 156 to 255 s each on 8 vCPUs (AMD EPYC, AMD EPYC 9755, Intel Xeon).", "single points in HSE06, then DD-PBE0, with the search for lower states, in our DFT code, 8 runs (106 atoms): 16 to 24 s each on one H100.", "relaxations of the film with the guest taken out, in r²SCAN at the searches' cutoff, in our DFT code, 3 runs (105 atoms): 199 to 279 s each on 4 vCPUs (AMD EPYC 9755).", "bands that could complete a lower chain, in r²SCAN at the searches' cutoff, in our DFT code (106 atoms): 39 s on one H100."]}